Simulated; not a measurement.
{"formula": "B4C", "space_group": "R-3m", "property": "the gap in a hybrid that is tuned to an exact condition in this crystal", "method": {"name": "an optimally tuned hybrid, starting from the crystal as relaxed in r²SCAN", "program": "Our DFT code; Quantum ESPRESSO 7.5 and the patched development version 8.0dev_s227 for the tuning; Wannier90 4.0.3", "run_in": "an optimally tuned hybrid", "in_general": "It is a PBE-based variant of Wing et al.'s hybrid (arXiv:2012.03278). Exact exchange has a share 1/ε∞ at long range. At short range it is tuned until removing an electron from a valence Wannier function costs its level's depth. Elements beyond Ni bring spin–orbit coupling. On 16 simple solids' measured cells, ours missed measured gaps by 0.13 eV on average, 0.4 at worst, allowing for omitted zero-point motion. Quantum ESPRESSO gives the energies, Wannier90 the function, pydefect the images' term and our DFT code the bands. Our own scripts find the share and the function's level and spread, and take spin–orbit coupling and off-mesh edges from a simpler hybrid.", "caveats": ["With r²SCAN's permittivity in place of a hybrid's, this version's gaps lay 0.1 eV under the published method's on average in 16 solids, and 0.3 eV under at most.", "This is the ideal B₁₂(CCC) structure that was first published. Real boron carbide has mostly B₁₁C icosahedra and C–B–C chains, and a model of that is calculated apart."]}, "notes": ["The crystal as relaxed in r²SCAN was calculated, with no atom moved, in a hybrid based on PBE whose share of exact exchange changes smoothly with the distance between electrons, from one value to another, and is half-way at 1.3 Å. That distance, set by a range parameter of 0.2 per bohr, is held fixed. Quantum ESPRESSO and Wannier90 tuned the share, and our DFT code gave the bands."], "structure": {"cell": {"a": 5.632, "c": 12.076}, "sites": [["B", "18h", 0.1079, 0.8921, 0.3861], ["B", "18h", 0.166, 0.834, 0.1404], ["C", "3a", 0, 0, 0], ["C", "6c", 0, 0, 0.1098]], "relaxed_in": "r²SCAN", "starting_structure": "a calculated one from the Materials Project"}, "values": {"band_gap_by_the_optimally_tuned_hybrid_in_eV": 2.72, "excess_of_the_least_direct_gap_over_the_band_gap_by_the_optimally_tuned_hybrid_in_eV": 0.03, "tuned_share_of_exact_exchange_at_short_range_in_%": 24.8, "spread_of_the_Wannier_function_that_it's_tuned_on_in_Å²": 1.23}, "notes_on_the_results": {"notes": ["At long range the share is 12.8%, the inverse of the electronic permittivity, which by perturbation theory in r²SCAN is 7.84, the mean of the principal values 7.30, 7.30 and 8.91.", "The share at short range was tuned on a Wannier function of the topmost isolated valence bands (7 per formula unit). Of the functions nearest to B, which make up 97% of the levels near the valence top, it had the highest mean level in a first trial. Its centre is 0.86 Å from B and 0.86 Å from another B, and its spread is 1.23 Å².", "In exact theory, taking an electron out of the highest filled level costs just that level's depth. A solid's bands are too spread out to show whether a hybrid obeys this, so it is asked of the function. In a cell of 90 atoms, with 0.30 eV added for the hole's periodic images, taking the electron out cost 0.11 eV more than the depth at a share of 21%, and 0.01 eV less than the depth at a share of 25%. A straight line through those gives the tuned share, 24.8%. An error of a tenth in the images' term would move that by 1.0 points.", "Band gap in the tuned hybrid, without spin–orbit coupling: 2.72 eV, indirect, from a point near k = (0.33, 0, 0.29) to a point near k = (0.54, 0, 0.17). At their nearest, the two edges' k-points lie 0.28 Å⁻¹ apart. The least direct gap is 2.75 eV, at the zone-boundary point k = (0.5, 0, 0.5). Here k is in the reciprocal axes of the conventional cell."]}, "run_times": {"this_calculation": ["Our DFT code, r²SCAN DFPT permittivity and Born charges with their ground state (15 atoms, 175 k-points, 288-point k-mesh for the field's response in a reduced basis): 4.2 min on 16 vCPUs (Intel Xeon).", "pydefect, image-charge correction: 2 s on 4 vCPUs (AMD EPYC).", "Our DFT code, PBE-based global hybrid single point with band energies (15 atoms, 80 k-points, bands at 5 k-points): 62 s on 16 vCPUs (Intel Xeon).", "Our DFT code, range-separated hybrid single point (15 atoms, 80 k-points): 8 s on 16 vCPUs (Intel Xeon)."]}}